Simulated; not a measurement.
{"formula": "Zn(HSO4)2", "space_group": "P2_1/c", "property": "spin–orbit splittings at the band edges", "method": {"name": "r²SCAN with spin–orbit coupling", "program": "dft", "known_error": "In our tests on 11 semiconductors with no atom heavier than tellurium, r²SCAN's split-off energies were typically 5% under the measured ones (in Carrier and Wei, arXiv:cond-mat/0403409), while its gaps are usually too narrow, and its spin splittings have had only one test against measurement (Sakano et al., arXiv:1205.3005)."}, "notes": ["The bands, and so the gap, were made self-consistent with spin–orbit coupling, with no atom moved.", "The crystal has an inversion, which with time reversal keeps every level twofold, so no band's spins are split.", "The remaining notes are on the crystal's structure and ground state.", "The gap in r²SCAN is typically 20 to 30% too narrow, by our tests."], "values": {"r²SCAN_gap_without_the_coupling_eV": 5.77, "r²SCAN_gap_with_the_coupling_eV": 5.77, "valence_top_at": "Γ", "conduction_bottom_at": "Γ", "valence_spin_splitting_meV": 0, "valence_spin_splitting_coefficient_α_eV_Å": 0, "conduction_spin_splitting_meV": 0, "conduction_spin_splitting_coefficient_α_eV_Å": 0}, "structure": {"cell": {"a": 4.888, "b": 8.324, "c": 8.061, "beta": 117.83}, "sites": [["Zn", "2a", 0, 0, 0], ["H", "4e", 0.4257, 0.018, 0.6481], ["S", "4e", 0.3296, 0.6785, 0.2778], ["O", "4e", 0.0664, 0.6278, 0.3027], ["O", "4e", 0.3029, 0.6522, 0.7208], ["O", "4e", 0.3175, 0.5869, 0.1063], ["O", "4e", 0.3737, 0.1469, 0.0585]], "relaxed_in": "r²SCAN", "starting_structure": "a calculated one from the Materials Project"}, "ground_state": {"method": "r²SCAN", "program": "dft", "energy_above_hull_meV_per_atom": 0, "magnetic_order": "none"}, "notes_on_the_results": {"notes": ["Without the coupling, neither edge is a threefold level that lies clear of the other bands, so no split-off energy is given."]}, "run_times": {"this_property": ["r²SCAN+SOC single point with band energies (26 atoms, 36 k-points, with a search for the band edges over many further k-points): 28 s on 16 vCPUs (AMD EPYC)."]}}